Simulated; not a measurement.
{"formula": "Rb2Ni3RhF12", "space_group": "R-3m", "property": "magnetic ground state among collinear orders", "method": {"name": "r²SCAN+U (U = 2.4 eV on Ni)", "program": "dft", "known_error": "On oxides and halides with a U in our tests, it told rightly whether a magnet has a net moment or is an antiferromagnet in 158 of 184, missed measured ordered moments by 0.3 μB on average, and gave an order to 10 of 11 that really have none. Its competing phases and elements may have used any of our builds. Put on one zero, their energies agreed within 0.13 meV per atom in nine of ten, but about one magnetic run in fifty ended in another state."}, "notes": ["The moments are spins alone, and a site's is that within a sphere whose radius is about 0.4 of its atom's shortest bond.", "The polarisation is averaged over about 0.1 eV."], "caution": "Some of these results are doubtful; see the notes after them.", "values": {"magnetic_order": "ferromagnetic", "kind_of_order_is_decided_in_this_method": true, "net_moment_μB_per_formula_unit": 5.0, "magnetisation_T": 0.22, "site_moments_μB": {"Ni": 1.63, "Rh": -0.24}, "spin_polarisation_at_fermi_level_percent": 100, "whole_band_gap_of_the_insulating_spin_eV": 3.0}, "structure": {"cell": {"a": 7.167, "c": 18.069}, "sites": [["Rb", "6c", 0, 0, 0.3883], ["Ni", "9d", 0.5, 0, 0.5], ["Rh", "3a", 0, 0, 0], ["F", "18h", 0.1335, 0.8665, 0.9433], ["F", "18h", 0.1319, 0.8681, 0.1886]], "relaxed_in": "r²SCAN+U (U = 2.4 eV on Ni)", "starting_structure": "a calculated one from the Alexandria database"}, "ground_state": {"method": "r²SCAN+U", "program": "dft", "energy_above_hull_meV_per_atom": 51}, "notes_on_the_results": {"notes": ["By their coarse meshes of k-points, the list's energies can be several meV off.", "This is the lowest state found from ten collinear starts. The list's distances and energies, per Ni, are from rougher runs with fewer k-points, on the structure relaxed from parallel spins. With the full k-points, and relaxed only where that promised a gain, the best other state lies 6.7 meV per Ni higher. The list leaves out further states, from +22 up.", "The electrons with a U may settle in several states, and this is the lowest that a search found in this cell.", "The ground state's Fermi level lies about 0.4 eV below a gap of about 2.1 eV, with 1 hole between them for every 18 atoms. It is a half-metal, with its gap in the minority spin.", "The crystal comes out as a metal with its U, which suits insulators: a U favours moments, and an order of charges or orbitals that would open a gap can be missed."]}}